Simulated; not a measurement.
{"formula": "HgBeS2", "space_group": "Cm", "property": "effective masses", "method": {"name": "r²SCAN without spin–orbit coupling or phonons, as the bare bands' conductivity masses, averaged over each edge's carriers at 300 K", "program": "The DFT code and BoltzTraP2 26.3.1", "known_error": "In our tests against HSE06 with spin–orbit coupling, r²SCAN's mean masses were 8% off for the electrons of 12 semiconductors and 13% off for the holes of nine, which were mostly too light."}, "notes": ["A carrier's mass is the harmonic mean over directions.", "The distance to the next band is the least at one k-point, among the states within 0.1 eV of the edge.", "The remaining notes are on the crystal's structure and ground state.", "The gap in r²SCAN is typically 20 to 30% too narrow, by our tests."], "structure": {"cell": {"a": 12.43, "b": 3.705, "c": 6.781, "beta": 98.11}, "sites": [["Hg", "2a", 0, 0, 0], ["Hg", "2a", 0.2387, 0, 0.713], ["Be", "2a", 0.4894, 0, 0.4629], ["Be", "2a", 0.7501, 0, 0.2336], ["S", "2a", 0.2088, 0, 0.075], ["S", "2a", 0.4451, 0, 0.7473], ["S", "2a", 0.66, 0, 0.4761], ["S", "2a", 0.9224, 0, 0.3217]], "relaxed_in": "r²SCAN", "starting_structure": "a calculated one from the Alexandria database"}, "values": {"electron_mass_mₑ": 0.24, "electron_masses_by_direction_mₑ": {"along c": 0.21, "along b": 0.23, "normal to the bc plane": 0.32}, "electron_density_of_states_mass_mₑ": 0.23, "effective_density_of_conduction_states_at_300_K_per_cm3": 2.9e+18, "conduction_bottom_at": "Γ", "distance_to_the_next_conduction_band_eV": 0.72, "hole_mass_mₑ": 0.61, "hole_masses_by_direction_mₑ": {"along b": 0.26, "at 13° from the normal to the ab plane": 1.1, "at 13° from a": 9.0}, "hole_density_of_states_mass_mₑ": 1.2, "effective_density_of_valence_states_at_300_K_per_cm3": 3.3e+19, "valence_top_at": "Γ", "distance_to_the_next_valence_band_eV": 0.33}, "ground_state": {"method": "r²SCAN", "program": "dft", "energy_above_hull_meV_per_atom": 78, "magnetic_order": "none"}, "run_times": {"this_property": ["r²SCAN single point with band energies (8 atoms, 60 k-points, bands at 112 k-points): 17 s on 4 vCPUs (AMD EPYC).", "r²SCAN single point with band energies, 4 runs (8 atoms, 60 k-points): from 9 s to 11 s (both of those: bands at 320 k-points) on 16 vCPUs (AMD EPYC), summing to 41 s.", "BoltzTraP2, band interpolation and Boltzmann transport (8 atoms, 4 bands, 572 irreducible k-points): 7 s on 4 vCPUs (AMD EPYC).", "Together these used 13 vCPU-minutes."]}}